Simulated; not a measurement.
{"formula": "CuInW2O8", "space_group": "C2/c", "property": "point defect", "of": {"defect": "Cu on In's site"}, "method": {"name": "r²SCAN supercell at one k-point, searched from several starting structures in PBEsol, corrected for its size, and set against HSE06's band edges", "program": "VASP 6.6.1, with our DFT code for the band edges and the permittivity, and pydefect 0.10.1 for the correction", "known_error": "This sort of defect wasn't checked systematically, but donors' levels deeper than 0.1 eV were 0.4 eV from measured ones on average, and anion vacancies' 0.6 eV, and localised holes were up to 0.8 eV too deep; formation energies were 0.5 eV off for Schottky and Frenkel pairs, nearly all in halides, and a like calculation of neutral oxygen vacancies was 0.8 eV off."}, "notes": ["Charges from 0 to −4 were calculated, in a supercell of 96 atoms whose images lie 9.9 Å apart. There, at one mean-value k-point, away from Γ, VASP relaxed 15 defect structures with PBEsol, and then, with r²SCAN, the best at each charge that the defect held. A relaxation stops, often at its first step in the second functional, once it is predicted to gain under 4 meV more in the first or 8 meV in the second, and that gain is counted. One that runs out of steps may have up to 50 meV left. The size correction (after Kumagai and Oba) uses a static permittivity of 14 to 22 by axis.", "Where Cu has a partly filled d or f shell, its levels are less sure, since r²SCAN misplaces such a shell.", "Each charge's spin was chosen at a k-point that splits degenerate levels, and in PBEsol unless another came close there, so a higher one may be the true one. Only the nearest neighbours are listed, so longer bonds may be left out.", "The remaining notes are on the crystal's structure and ground state.", "r²SCAN puts Cu's and Ag's filled d levels too high, so such a compound's gap is typically 0.8 to 1.5 eV too narrow, and can close."], "caution": "Some of these results are doubtful; see the notes after them.", "structure": {"cell": {"a": 9.583, "b": 11.667, "c": 4.97, "beta": 91.46}, "sites": [["Cu", "4e", 0, 0.1554, 0.25], ["In", "4e", 0, 0.6619, 0.25], ["W", "8f", 0.2412, 0.0883, 0.7474], ["O", "8f", 0.1187, 0.1877, 0.5963], ["O", "8f", 0.1292, 0.3178, 0.1024], ["O", "8f", 0.1454, 0.4474, 0.5618], ["O", "8f", 0.1419, 0.0502, 0.0563]], "relaxed_in": "r²SCAN", "starting_structure": "a measured one from the Crystallography Open Database"}, "values": {"host_band_gap_eV": 1.68, "stable_charges": [0, -1, -2], "further_charges_may_be_stable": true, "transition_levels": [{"charges": "0/-1", "above_valence_band_eV": null, "below_conduction_band_eV": null}, {"charges": "-1/-2", "above_valence_band_eV": 0.51, "below_conduction_band_eV": 1.17, "kind": "hole localised at the defect"}], "formation_energy_with_fermi_level_at_valence_band_top_eV": {"0": null, "-1": 0.86, "-2": 1.37}, "formation_energy_with_fermi_level_in_mid_gap_eV": -0.31, "growth_for_these_energies": {"favours_the_defect": "most", "chemical_potentials_from_elements_at_0_K_eV": {"Cu": -0.19, "In": -2.61}, "in_equilibrium_with": ["solid CuO from the Materials Project", "solid WO₃ from the Materials Project"]}, "opposite_growth": {"chemical_potentials_from_elements_at_0_K_eV": {"Cu": 0.0, "In": -2.03}, "in_equilibrium_with": ["elemental Cu", "solid WO₃ from the Materials Project", "solid In₂WO₆ (structure by analogy)"], "adds_to_formation_energy_eV": 0.39}, "unpaired_electrons": {"-1": 1, "-2": 0}, "capture_of_a_carrier": {"charge_before": -1, "captures": "electron", "zero_phonon_line_eV": 1.17, "relaxation_energy_eV": 0.23, "mean_phonon_energy_meV": 62, "huang_rhys_factor": 3.7, "classical_barrier_to_nonradiative_capture_eV": 0.98, "emission_peak_if_radiative_eV": 0.94, "emission_width_at_300_K_eV": 0.31}}, "ground_state": {"method": "r²SCAN", "program": "our DFT code", "energy_above_hull_meV_per_atom": 0, "magnetic_order": "none"}, "notes_on_the_results": {"notes": ["Aligned by the mean electrostatic potential, HSE06's valence-band top lies 0.67 eV below r²SCAN's, and its conduction-band bottom 0.21 eV above r²SCAN's, whose gap is 0.80 eV with the supercell's settings. These values leave out spin–orbit coupling, which hardly changes the ground state's gap. Unless it is said below, a deep level stays put while those edges move, so its depth changes by that edge's shift.", "The level (0/−1) isn't given: a further hole may well be held like the one before it, but this method can't show how deeply. At the level (−1/−2) the hole is localised on a single Cu (one with 6 O neighbours). Its energy is taken from the orbital that it empties, in the distorted cell with that orbital filled, since r²SCAN would spread it out, and moves with the valence-band top from r²SCAN to HSE06. It isn't known whether the defect can turn positive.", "At a charge of −2, it has 6 O at 2.06 to 2.31 Å, where In had 6 O at 2.12 to 2.24 Å. At a charge of −1 the defect has the localised hole. 67% of its orbital is on one Cu. The Cu's 6 bonds to O, of 2.06 to 2.31 Å, change by between −0.05 and +0.06 Å.", "At a charge of −1 the defect can capture an electron from the conduction-band bottom, which frees 1.17 eV. The atoms then move, by 1.2 amu^½ Å in mass-weighted distance, and give 0.23 eV to phonons, so the emission peaks at 0.94 eV. Of that relaxation, 0.14 eV is the correction for the cell's size, mostly for the ions' polarisation beyond it. The motion and its forces are only those within the cell. By the forces that set off that motion, the phonons' mean energy is 62 meV, and so the Huang–Rhys factor is 3.7. That makes the band 0.28 eV wide at half its height in the cold, and 0.31 eV at 300 K. The two states' parabolas cross 0.98 eV up, which is the classical barrier to capture without light. Any error in HSE06's gap passes into these energies. Stiff modes rule the phonons' mean energy, so the Huang–Rhys factor is a lower bound. This isn't the light of a transition within Cu's own d or f shells, which wasn't calculated. In our tests in GaN, this method's emission peaks were 0.15 to 0.9 eV too low.", "These numbers aren't settled, and are only for information. With the Fermi level at the valence-band top, the formation energy came out at 0.77 eV or less at a charge of 0. A bound isn't a run's energy, but that of the next charge with a weakly bound carrier added.", "O₂ is taken as no richer than at 1000 K and 1 bar, and all else is at 0 K. With the Fermi level less than 1.00 eV below the conduction-band bottom its energy is below zero, so it would form until it had pushed the Fermi level back."]}, "run_times": {"this_property": ["Our DFT code, r²SCAN single point (24 atoms, 36 k-points): 14 s on 4 vCPUs (AMD EPYC).", "Our DFT code, HSE06 single point with band energies (24 atoms, 54 k-points, bands at 4 k-points): 4.3 min on 16 vCPUs (AMD EPYC).", "Our DFT code, r²SCAN single point with band energies (24 atoms, 90 k-points, bands at 4 k-points): 10 s on 16 vCPUs (AMD EPYC).", "Our DFT code, r²SCAN DFPT Γ-point phonons, permittivity and Born charges with their ground state (24 atoms, 80 k-points, further k-points of its own for the field's response): 4.9 min on 16 vCPUs (AMD EPYC).", "pydefect, finite-size charge corrections, 19 runs: 2 to 5 s each on 4 vCPUs, summing to 48 s.", "Its runs, timed or not, include those on the perfect crystal, and any on an element, but not those behind its hull of competing phases."]}}